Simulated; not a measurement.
{"formula": "MgCd2Se2S", "space_group": "Cmc2_1", "property": "core-level binding energy in X-ray photoemission", "of": {"line": "Cd 3d5/2"}, "method": {"name": "HSE06 without the valence electrons' spin–orbit coupling, with a core electron taken out of one atom in a supercell of 48 atoms, and the valence electrons relaxed (ΔSCF)", "program": "dft", "known_error": "In our tests without moments, this calculation in HSE06 put 15 measured lines of elements past Ti too low by 0.4 to 2.8 eV, so only differences between one element's crystals should be set against measurements."}, "notes": ["The hole leaves the supercell charged. The DFT code adds 0.35 eV for its periodic images, with the electrons' permittivity of 5.2 to 5.3 that it gives in r²SCAN.", "Counted from the valence band's top, an energy tells as much of that top as of the atom's charge, and a spectrum that is counted from the Fermi level would lie higher.", "The energies are the calculation's own, with no measured line to set their scale. In the supercell, the DFT code's search for a lower state of the electrons was off. Satellites, vibrations and surfaces are left out.", "The remaining notes are on the crystal's structure and ground state.", "The gap in r²SCAN+rVV10 is typically 20 to 30% too narrow, by our tests."], "structure": {"cell": {"a": 12.679, "b": 7.286, "c": 6.844}, "sites": [["Mg", "4a", 0, 0.153, 0], ["Cd", "8b", 0.1608, 0.3266, 0.4818], ["Se", "8b", 0.1607, 0.327, 0.869], ["S", "4a", 0, 0.1538, 0.3571]], "relaxed_in": "r²SCAN+rVV10", "starting_structure": "a calculated one from the Alexandria database"}, "values": {"binding_energy_from_the_valence_band_top_eV": 401.47, "counted_from": "the valence band's top"}, "ground_state": {"method": "r²SCAN+rVV10", "program": "dft", "energy_above_hull_meV_per_atom": 42, "magnetic_order": "none"}, "notes_on_the_results": {"notes": ["The same calculation in plain r²SCAN gives 404.07 eV. Part of that difference is the core's own, and alike in all of the element's crystals."]}, "run_times": {"this_property": ["HSE06 single point (12 atoms, 32 k-points): 36 s on 16 vCPUs (AMD EPYC).", "r²SCAN DFPT permittivity and Born charges with their ground state (12 atoms, 72 k-points, further k-points of its own for the field's response): 35 s on 16 vCPUs (AMD EPYC).", "pydefect, image-charge correction: 3 s on 4 vCPUs (AMD EPYC).", "HSE06 ΔSCF core-level binding energy from a ground state and a spin-polarised core-hole run (48 atoms, 8 k-points): 58 min on 32 vCPUs (Intel Xeon).", "r²SCAN+rVV10 single point (12 atoms, 32 k-points): 13 s on 4 vCPUs (AMD EPYC).", "r²SCAN single point (12 atoms, 32 k-points): 13 s on 4 vCPUs (AMD EPYC).", "r²SCAN ΔSCF core-level binding energy from a ground state and a spin-polarised core-hole run (48 atoms, 8 k-points): 2.3 min on 16 vCPUs (AMD EPYC).", "Together these used 32 vCPU-hours."]}}